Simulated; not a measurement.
{"formula": "Ti3MoC4", "space_group": "I4/mmm", "property": "optical response and colour of a metal", "method": {"name": "r²SCAN", "program": "dft", "known_error": "In our tests on 21 metals, its reflectance near 633 nm missed the measured one by 4 percentage points in the median, but by 19 to 28 in copper, TiN and AuAl₂, and in an earlier test by 38 in VN."}, "notes": ["The spectrum is that of independent particles, without local fields or spin–orbit coupling. The free electrons' damping isn't calculated, but taken as 0.1 eV. The transitions between bands are smeared by 0.1 eV, and their lifetimes, which would smooth peaks and dips, are left out.", "A reflectance is a flat surface's at normal incidence, and the colour is that of its mirror reflection in daylight. They and ε are means over polarisations. The film is free-standing and has that mean ε, and the sunlight is AM1.5G. The sphere is far smaller than the wavelength, and a value for a range is a mean over photon energy. The dip is the lowest clear local minimum from 390 to 750 nm, and its place is only rough.", "The lowest plasmon is taken as the first energy at which ε₁ rises through zero with an ε₂ under 2, or under 5 if that zero is sharp. The strongest peak of energy loss can lie far higher. Over 8 eV ε₁ often grazes zero, so the plasmon can be many eV wide, and another zero could have counted. Its energy hasn't been tested against measurement."], "values": {"unscreened_plasma_energy_of_free_electrons_eV": 4.78, "least_unscreened_plasma_energy_over_polarisations_eV": 3.52, "polarisation_of_plasmon_and_onset": "across c", "lowest_plasmon_eV": 12.44, "interband_onset_eV": null, "reflectance_percent": {"450 nm": 48, "550 nm": 42, "633 nm": 40, "650 nm": 40}, "permittivity_at_633_nm": {"ε1": 8.6, "ε2": 12}, "dip_in_reflectance": {"wavelength_nm": 650, "reflectance_percent": 40}, "interband_ε2": {"0.5 eV": 43, "0.75 eV": 27, "1 eV": 28, "1.25 eV": 13, "1.5 eV": 11, "2 eV": 12, "3 eV": 21, "5 eV": 12}, "colour_CIELAB": {"L*": 71, "a*": 1, "b*": -6, "C*": 6}, "sunlight_absorbed_by_an_opaque_piece_percent": 48, "daylight_through_a_10_nm_film_percent": 30, "width_of_hyperbolic_range_eV": 0.0, "absorption_of_a_small_sphere_in_water_um2_per_um3": {"400 to 700 nm": 9.7, "700 to 1350 nm": 8.4}, "mean_interband_ε2_from_800_to_2500_nm": 23}, "structure": {"cell": {"a": 4.319, "c": 8.671}, "sites": [["Ti", "2a", 0, 0, 0], ["Ti", "4d", 0, 0.5, 0.25], ["Mo", "2b", 0, 0, 0.5], ["C", "4c", 0, 0.5, 0], ["C", "4e", 0, 0, 0.2469]], "relaxed_in": "r²SCAN", "starting_structure": "a calculated one from the Alexandria database"}, "ground_state": {"method": "r²SCAN", "program": "dft", "energy_above_hull_meV_per_atom": 42, "magnetic_order": "none"}, "notes_on_the_results": {"notes": ["The free electrons' plasma energy is 4.78 eV (5.3 across c and 3.5 along c). The plasmon is given for light polarised across c, where the crystal conducts best. That polarisation's ε₁ first rises through zero at 1.36 eV, but with an ε₂ of 10 that is too damped to count as a plasmon. The lowest zero that is sharp, or has little loss, is the plasmon at 12.44 eV.", "Up to 8 eV, the mean ε₂ of the transitions between bands has a local peak of 21 at 3.0 eV. For light polarised across c, the ε₂ of the transitions between bands is already over 1 at 0.3 eV, the lowest energy that is looked at, so no onset is given. A clear window, in which it stays under 1 just above the plasmon, is looked for only where the plasmon lies under 5 eV.", "At 633 nm, depending on the polarisation, it reflects 41% across c and 38% along c, a contrast of 3 points.", "Between 0.5 and 5 eV, a small sphere of it in water absorbs with its most prominent peak at 1.32 eV, where its cross-section for each volume is 11 μm² per μm³ and ε is −1.3 + 10i for the polarisation that absorbs most. By 5 eV that cross-section has risen further, to 43. The sphere's plasmon needs ε₁ near −3.5 and a small ε₂.", "From 0.48 eV to 0.90 eV, ε₁ is negative for one polarisation and positive for another, and that is the widest of several such stretches. But to count as hyperbolic it has to be larger in size than ε₂ in both, and no such range is 0.05 eV wide. Within that stretch it comes nearest at 0.72 eV, where ε is −51 + 27i across c and 32 + 42i along c."]}, "run_times": {"this_property": ["r²SCAN single point with independent-particle optics (8 atoms, 800 k-points, 48 empty bands): 17 min on 4 vCPUs (AMD EPYC)."]}}